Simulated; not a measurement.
{"formula": "KNa2NiO2", "space_group": "P2_1/c", "property": "magnetic ground state among collinear orders", "method": {"name": "r²SCAN", "program": "dft", "known_error": "On insulators without a U in our tests, it told rightly whether a magnet has a net moment or is an antiferromagnet in 124 of 135, missed measured ordered moments by 0.4 μB on average, and gave an order to 9 of 22 that really have none. Its competing phases and elements may have used one too. Put on one zero, their energies agreed within 0.13 meV per atom in nine of ten, but about one magnetic run in fifty ended in another state."}, "notes": ["The moments are spins alone, and a site's is that within a sphere whose radius is about 0.4 of its atom's shortest bond.", "A label such as O1 counts that element's sites, in the structure's order."], "caution": "Some of these results are doubtful; see the notes after them.", "structure": {"cell": {"a": 5.752, "b": 12.409, "c": 6.253, "beta": 117.91}, "sites": [["K", "4e", 0.1227, 0.129, 0.3096], ["Na", "4e", 0.4377, 0.7465, 0.7119], ["Na", "4e", 0.4835, 0.0019, 0.7641], ["Ni", "4e", 0.0026, 0.1233, 0.7611], ["O", "4e", 0.3384, 0.6135, 0.9285], ["O", "4e", 0.3444, 0.1377, 0.9503]], "relaxed_in": "r²SCAN", "starting_structure": "a calculated one from the Materials Project"}, "values": {"magnetic_order": "antiferromagnetic", "kind_of_order_is_decided_in_this_method": true, "net_moment_μB_per_formula_unit": 0.0, "site_moments_μB": {"Ni": [0.83, -0.83], "O1": [0.09, -0.09], "O2": [0.09, -0.09]}, "list_of_orders": [{"order": "spins opposed in all of the Ni–Ni pairs at 4.37 Å, all at 4.41 Å and none at 5.92 Å", "energy_meV_per_magnetic_atom": -3.1}, {"order": "spins opposed in half of the Ni–Ni pairs at 4.37 Å, half at 4.41 Å and none at 5.92 Å", "energy_meV_per_magnetic_atom": -3.0}, {"order": "spins opposed in half of the Ni–Ni pairs at 4.37 Å, half at 4.41 Å and half at 5.92 Å", "energy_meV_per_magnetic_atom": -2.8}, {"order": "spins opposed in half of the Ni–Ni pairs at 4.37 Å, half at 4.41 Å and all at 5.92 Å", "energy_meV_per_magnetic_atom": -2.8}, {"order": "the ground state's order (spins opposed in all of the Ni–Ni pairs at 4.37 Å, all at 4.41 Å and all at 5.92 Å)", "energy_meV_per_magnetic_atom": -2.3}, {"order": "parallel spins", "energy_meV_per_magnetic_atom": 0}]}, "ground_state": {"method": "r²SCAN", "program": "dft", "energy_above_hull_meV_per_atom": 21}, "notes_on_the_results": {"notes": ["By their coarse meshes of k-points, the list's energies can be several meV off.", "The crystal's relaxation began in space group Cmce with 24 atoms in the primitive cell, and didn't keep that symmetry.", "Spins are opposed in all of the Ni–Ni pairs at 4.29 Å and in all at 4.43 Å. The spins form alternating (010) layers, 3.1 Å apart.", "This is the lowest state found from 13 collinear starts. The list's distances and energies, per Ni, are from rougher runs with fewer k-points, on the structure to which parallel spins first relaxed. With the two compared states relaxed and with the full k-points, this state lies 2.0 meV per Ni below parallel spins. The order that is lowest in the list ends 9.5 meV per Ni above this one. It seems to lack the change of structure that this one has. So that difference may be no coupling of the spins, and the pattern of the opposed spins is in doubt. The list leaves out further states, from −2.5 up.", "Parallel spins gain 10.6 meV per Ni by a distortion that changes the crystal's symmetry, to which an opposed order led, and the comparison allows for that.", "Without a U, the gap in r²SCAN of a compound with moments on an open d shell can be several times too narrow."]}}